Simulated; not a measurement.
{"formula": "Sr11LaFe6Mo6O36", "space_group": "P1", "property": "magnetic ordering temperature, exchange couplings and magnons", "method": {"name": "r²SCAN linear response, with a classical Monte Carlo", "program": "The DFT code and UppASD 6.0.2", "known_error": "On insulators it came within a fifth of the measured ordering temperature for 10 of 16 in our first test, but within a quarter for only 3 of 11 in a second, where it gave 0.5 to 5 times the measured one."}, "notes": ["These values belong to the calculated collinear order, which may well not be the real one, and another order would have others.", "The spins are turned slightly, with all the electrons free to relax, and the energy is mapped on E = −Σ J e·e over pairs of unit vectors, so a positive J favours parallel spins.", "The response is on a k-mesh of 135 points, with 612 empty bands and a smearing of 0.1 eV.", "The response leaves out the U with which the crystal was relaxed.", "The Curie–Weiss temperature is much rougher than an ordering temperature, and can have the wrong sign where couplings compete.", "An element's sites are numbered as they come in the structure.", "The remaining notes are on the crystal's structure and ground state.", "The gap in r²SCAN+U may be too narrow, but a U on Mo or W can also open a gap in a crystal that is really a metal.", "r²SCAN+U can choose the wrong magnetic order, or give one to a crystal that really has none."], "values": {"curie_temperature_K": null}, "structure": {"cell": {"a": 5.589, "b": 9.674, "c": 14.798, "alpha": 77.81, "beta": 79.17, "gamma": 73.78}, "sites": [["Sr", "1a", 0, 0, 0], ["Sr", "1a", -0.003, 0.2489, 0.7525], ["Sr", "1a", 0.3246, 0.7528, 0.5827], ["Sr", "1a", 0.3258, 1.0004, 0.3317], ["Sr", "1a", 0.3333, 0.4935, 0.8318], ["Sr", "1a", 0.3328, 0.2408, 0.0805], ["Sr", "1a", 0.6505, 0.7626, 0.9169], ["Sr", "1a", 0.6607, 0.4957, 0.1697], ["Sr", "1a", 0.6541, 0.2553, 0.413], ["Sr", "1a", 0.9947, 0.7538, 0.2502], ["Sr", "1a", 0.9985, 0.5021, 0.4972], ["La", "1a", 0.6576, 0.0032, 0.6748], ["Fe", "1a", 0.1585, 0.8819, 0.7927], ["Fe", "1a", 0.1616, 0.3778, 0.2929], ["Fe", "1a", 0.4901, 0.3736, 0.6277], ["Fe", "1a", 0.4952, 0.874, 0.121], ["Fe", "1a", 0.497, 0.1257, 0.8743], ["Fe", "1a", 0.8312, 0.8755, 0.4579], ["Mo", "1a", 0.1574, 0.6255, 0.0429], ["Mo", "1a", 0.1561, 0.1271, 0.5393], ["Mo", "1a", 0.497, 0.6273, 0.3752], ["Mo", "1a", 0.8259, 0.1237, 0.2106], ["Mo", "1a", 0.8273, 0.6282, 0.7067], ["Mo", "1a", 0.8278, 0.3741, 0.9571], ["O", "1a", 0.0068, 0.2254, 0.2589], ["O", "1a", 0.0191, 0.7189, 0.758], ["O", "1a", 0.1504, 0.9862, 0.1702], ["O", "1a", 0.1503, 0.4944, 0.6575], ["O", "1a", 0.1783, 0.2657, 0.4216], ["O", "1a", 0.1771, 0.7577, 0.9262], ["O", "1a", 0.1231, 0.9867, 0.6605], ["O", "1a", 0.1388, 0.4894, 0.1566], ["O", "1a", 0.1835, 0.7649, 0.4234], ["O", "1a", 0.1773, 0.2687, 0.9186], ["O", "1a", 0.2979, 0.5283, 0.3232], ["O", "1a", 0.3056, 0.0235, 0.8206], ["O", "1a", 0.3636, 0.7186, 0.0944], ["O", "1a", 0.3776, 0.2174, 0.5926], ["O", "1a", 0.4543, 0.9944, 0.4988], ["O", "1a", 0.4714, 0.4852, 0.9949], ["O", "1a", 0.5176, 0.7586, 0.2606], ["O", "1a", 0.4727, 0.9875, -0.0018], ["O", "1a", 0.4859, 0.4907, 0.4896], ["O", "1a", 0.5265, 0.261, 0.7508], ["O", "1a", 0.5018, 0.2611, 0.2516], ["O", "1a", 0.511, 0.767, 0.7514], ["O", "1a", 0.6433, 0.0234, 0.1623], ["O", "1a", 0.6444, 0.5328, 0.654], ["O", "1a", 0.6919, 0.7259, 0.4288], ["O", "1a", 0.6975, 0.2246, 0.9265], ["O", "1a", 0.8107, 0.9841, 0.8263], ["O", "1a", 0.8107, 0.4893, 0.3273], ["O", "1a", 0.8355, 0.7778, 0.5916], ["O", "1a", 0.7999, 0.9898, 0.3313], ["O", "1a", 0.8047, 0.4877, 0.8238], ["O", "1a", 0.8524, 0.2576, 0.0896], ["O", "1a", 0.8518, 0.7636, 0.0908], ["O", "1a", 0.8647, 0.2637, 0.5869], ["O", "1a", 0.944, 0.0354, 0.4924], ["O", "1a", 0.9525, 0.5295, -0.0092]], "relaxed_in": "r²SCAN+U (U = 2.5 eV on Fe and 2.7 eV on Mo)", "starting_structure": "a calculated one from the Materials Project"}, "ground_state": {"method": "r²SCAN+U", "program": "dft", "energy_above_hull_meV_per_atom": 5, "magnetic_order": "ferrimagnetic"}, "notes_on_the_results": {"notes": ["Since this calculation closes the gap, none of the figures below is given as a value.", "In this calculation it is a metal, although the ground state has a gap, so what follows are a metal's couplings and may be far from the insulator's. Its spins are Fe1 4.34, Fe2 3.88, Fe3 4.19, Fe4 3.87, Fe5 3.83 and Fe6 4.05 μB, with what they induce around them. The moments on Mo1 (0.36 μB), Mo2 (0.34 μB), Mo3 (0.31 μB), Mo4 (0.29 μB), Mo5 (0.34 μB), Mo6 (0.76 μB), O3 (0.11 μB), O4 (0.11 μB) and O18 (0.27 μB) count as induced, and not as spins.", "The chief couplings in meV, each with the first atom's number of such neighbours and how their spins lie: Fe1–Fe5 −57.2 (1 at 3.89 Å, opposed), −53.3 (1 at 3.92 Å, opposed); Fe3–Fe5 −51.5 (1 at 3.92 Å, opposed); Fe4–Fe5 −40.7 (1 at 3.94 Å, parallel); Fe2–Fe6 +17.5 (1 at 5.55 Å, parallel), +16.2 (1 at 5.64 Å, parallel); Fe2–Fe3 +12.7 (1 at 5.59 Å, parallel); Fe4–Fe6 +11.9 (1 at 5.63 Å, opposed). They are chosen by strength, number and nearness, and the strongest left out is Fe2–Fe6 +13.1 (1 at 5.59 Å, parallel).", "All of one atom's couplings add up to: Fe1 +131, Fe2 +78.8, Fe3 +111, Fe4 −39.2, Fe5 +154, Fe6 +91.6 meV. In such a sum each counts as positive where it favours this order. The model fades them out between 7 and 14 Å, and each sum is of the faded ones, though the chief couplings are given whole. Couplings that aren't listed change these sums markedly. In the model, parallel spins lie 51 meV per spin above this order, with the structure held.", "Cooled in UppASD, the model ends in a spiral or canted state, 17 meV per spin below this order. That gain is 28.2% of the cooled state's energy. In that state the Fe4–Fe5 pairs at 3.94 Å that are parallel in this order have a mean cosine of −0.99, and the Fe4–Fe6 pairs at 5.63 Å that are opposed in this order have a mean cosine of +0.94.", "In a classical Monte Carlo (UppASD) the cooled state orders at 263 K, against 565 K in mean field. That state isn't the collinear order that was calculated. Couplings from small turns may not hold so far from the calculated order, so they suggest only that turning some spins would lower it. The Curie–Weiss temperature is −56 K. In a ferrimagnet the Curie–Weiss temperature describes only the susceptibility far above the transition, and says little about the transition itself."]}, "run_times": {"this_property": ["r²SCAN single point (60 atoms, 24 k-points, spin-polarised, light settings): 2.8 min on 16 vCPUs (Intel Xeon).", "r²SCAN single point with exchange couplings (60 atoms, 135 k-points, spin-polarised): 4.8 h on 32 vCPUs (AMD EPYC).", "UppASD, classical Heisenberg Monte Carlo temperature scan with the model's ground state (6 spins and 263 couplings per cell, supercells of some thousands of spins): 52 s on 16 vCPUs (Intel Xeon).", "Together these used 154 vCPU-hours."]}}